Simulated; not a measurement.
{"formula": "Co2FeAl", "space_group": "Fm-3m", "property": "dilute substitutional solute", "of": {"solute": "Cu"}, "method": {"name": "r²SCAN supercell, relaxed in a fixed cell and corrected for its strain", "program": "dft", "known_error": "In pure non-magnetic metals, plain r²SCAN missed 22 measured heats of solution by 0.13 eV on average and up to 0.5, 32 changes of volume by 0.6 Å³ and up to 3.8, with transition metals' the worst, and 18 bindings with a vacancy by 0.07 eV and up to 0.2, and all three heats at saturation were 0.3 to 0.7 eV too high; no compound was checked; no magnet was checked in this functional."}, "notes": ["One atom of Cu took the place of one of Co or Al or Fe in a ferromagnetic supercell of 64 atoms that repeats every 9.8 Å, and the atoms were relaxed in the fixed cell. Each of three unlike sites was calculated.", "No site between the atoms was calculated. Each relaxation kept its starting symmetry, so a lower form with less would have been missed. Zero-point motion and the entropy of vibrations are left out.", "The remaining notes are on the crystal's structure and ground state.", "r²SCAN can give a metal moments that are too large, or that the real one lacks, and can choose the wrong order."], "structure": {"cell": {"a": 5.659}, "sites": [["Co", "8c", 0.25, 0.25, 0.25], ["Fe", "4a", 0, 0, 0], ["Al", "4b", 0.5, 0.5, 0.5]], "relaxed_in": "r²SCAN", "starting_structure": "a calculated one from the Materials Project"}, "values": {"replaces": "Co", "heat_of_solution_from_its_element_eV": 0.04, "chemical_potential_of_the_replaced_atom_for_that_heat_from_its_element_eV": -0.45, "heat_of_solution_at_saturation_eV": 0.1, "change_of_volume_Å3_per_solute_atom": 5.0, "solute_moment_μB": 0.1}, "ground_state": {"method": "r²SCAN", "program": "dft", "energy_above_hull_meV_per_atom": 0, "magnetic_order": "ferromagnetic"}, "notes_on_the_results": {"notes": ["Its heat of solution on Co is 0.04 eV, counted from fcc Cu (space group Fm-3m). That is for the growth of the host that favours the solute most, with a chemical potential, counted from the element at 0 K, of −0.45 eV for Co, in equilibrium with solid CoAl from the Materials Project and solid Fe₃Al from our own calculations. It would be 0.89 eV on Al and 0.99 eV on Fe, in the growth that favours each. So those differences aren't site preferences. In a growth in which the host is poorest in Co, the Cu prefers the site of Co to that of Al by 1.35 eV. In a growth in which the host is poorest in Al, the Cu prefers the site of Co to that of Al by 0.40 eV. In a growth in which the host is poorest in Fe, the Cu prefers the site of Co to that of Al by 0.44 eV. At saturation the heat on Co is 0.10 eV, with chemical potentials, counted from the elements at 0 K, of −0.05 eV for Cu and −0.45 eV for Co, in equilibrium with solid Cu₃Al from the Materials Project and solid Fe₃Al from our own calculations. That heat depends on how stable solid Fe₃Al really is, for which only a predicted structure was used. The higher that is, the less dissolves.", "Relaxing moves the nearest atoms: 4 Fe by 0.07 Å outwards on average; 4 Al by 0.04 Å outwards on average; 6 Co by 0.02 Å inwards on average. By the cell's stress and the host's bulk modulus, each atom of Cu would swell the crystal by 5.0 Å³, or 44% of a mean atom's volume. For the fixed cell's strain, 0.01 eV has been taken off its energy there. The Cu has a moment of 0.10 μB, along the host's. It changes the crystal's net moment by +1.70 μB."]}, "run_times": {"this_property": ["Choice of a supercell: 3 s on 16 vCPUs (Intel Xeon).", "r²SCAN single point, 3 runs (4 atoms, 3,456 k-points, spin-polarised): 8 to 10 s each on 4 vCPUs, summing to 27 s.", "r²SCAN single point, 9 runs (64 atoms, spin-polarised): from 34 s (3×3×3 k-mesh) to 3.0 min (6×6×6 k-mesh) on 16 vCPUs (AMD EPYC), summing to 11 min.", "r²SCAN relaxation in a fixed cell, 6 runs (64 atoms, 3×3×3 k-mesh, spin-polarised): from 31 s (3 steps) to 80 s (4 steps) on 16 vCPUs (AMD EPYC), summing to 4.6 min.", "Together these used 4.2 vCPU-hours.", "Its runs, timed or not, include those on the perfect crystal, but not any shared ones behind its elements' energies and its competing phases."]}}